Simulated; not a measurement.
{"film": "amorphous In–Ga–Zn oxide (In:Ga:Zn = 3:1:2)", "defect": "one added H", "method": "Plane-wave PAW DFT in VASP 6.6.1, with the potentials In_d, Ga_d_GW, Zn, O and H, at 450 eV, in a periodic amorphous cell of about 72 metal atoms, made self-consistent at the one k-point (¼, ¼, ¼). Each run begins with a rough one in PBEsol, which in a charged cell gives a BRMIX warning, as it starts from neutral atoms. Every run is a single point at a structure that r²SCAN relaxed in our DFT code, in a cell that a learned potential had quenched. A defect's structure is a minimum from a search about one site. It needn't be the lowest there, nor its charge the stable one. The cell has one defect for about 100 O, and a uniform background cancels any charge. Its O are matched to the perfect film's by the least movement, which also names any vacant site, and a distance from the defect is from the nearest of that site and its H. r²SCAN and LAK are meta-GGAs, and HSE06 is a screened hybrid. A quadrupole coupling, as NMR sees it, is C_Q = eQV_zz/h, where V_zz is the largest principal value in size of the electric field gradient at the nucleus, with the atoms at rest and no spin. η is that tensor's asymmetry, from 0 to 1, and near 1 the sign of C_Q means little. Q is 2.85783 for ²H, −25.58 for ¹⁷O, 772 for ¹¹⁵In, 107 for ⁷¹Ga and 122 for ⁶⁷Zn, in mb (Pyykkö, Mol. Phys. 116, 1328, 2018), the last good to 8%. The cores are frozen, so their polarisation is left out. The atoms described are any H, any hydroxyl's O, the nearest metal to any H on metal and, where electrons are trapped, the nearby metal or pair of metals whose spheres gain most s electrons in r²SCAN. Beside an H, those must also match the metals that hold the electrons in our DFT code. If that leaves no O or no metal, the most changed one is added, which is that within 4 Å whose 1s level the defect moves most, up or down. In, Ga and Zn count as bonded to O within 2.65, 2.35 and 2.5 Å, and to H within 2.45, 2.2 and 2.25, and H to O within 1.3.", "film's_making": "The film is modelled by 7 cubic, periodic and stoichiometric cells of 168 atoms, with no surface and no hydrogen of their own. A learned potential cooled each from a melt, at 10 K/ps from 1,900 to 700 K, at no pressure. 1 more of this film's cells was dropped for beginning to crystallise. r²SCAN relaxed the cells to zero pressure, though a cube keeps a shear stress of about 1 GPa, and aged them: it put a vacancy (neutral, and +2) or a proton at each O, or a hydride beside each metal atom, relaxed, undid that and relaxed again, and kept any form that was over 0.04 eV lower with no O–O or metal–metal bond. A wider search can still find lower ones. A sputtered or ALD film isn't made so, and its structure may differ.", "known_errors": "Against PySCF's r²SCAN with all electrons in 11 small molecules, the gradients at In, Ga and Zn were on average 10 to 12% too small with the usual potentials, and 2 to 4% with semicore ones, which free the next s and p shells. With either they were about 4% too small at O, and 3% too large at H. In four cells of amorphous InGaZnO₄, semicore potentials raised In's by 10%, Ga's by 9% and Zn's by 4%. No value here is corrected for that. In five defects' cells with the usual potentials, a cutoff of 600 eV or four k-points moved an element's in r²SCAN by under 1% on average. No larger cell was tried, and no second code has repeated a film.", "lab_check": "Against seven measured couplings of Zn, Ga and O in crystalline oxides and hydroxides, r²SCAN's median miss was 20%, which misses our bar of 15%, LAK's 20% and HSE06's 18%. r²SCAN's were 20 to 26% too small at three Ga, 43% at the one Zn, and up to 17% too large at three O. With semicore potentials, which we tried afterwards, its median miss was 18%. We found none at In or H, or in a film.", "series": "Quadrupole couplings: added H atoms in amorphous In–Ga–Zn oxide (In:Ga:Zn = 3:1:2)", "cell": {"name": "cell 7, site 76", "atoms_with_no_defect": "In36 Ga12 Zn24 O96", "side_Å": 12.89, "film's_density_g/cm³": 6.19}, "charge": "+1", "hydrogen_is": "a hydroxyl", "atoms_within_4_Å_of_the_defect_or_described_below,_by_their_numbers_in_this_cell,_xyz_in_Å": "H 168: 0.00 0.00 0.00; O 139: -0.42 0.07 -0.87; O 117: -0.17 0.22 2.16; Zn 64: -2.18 0.60 -0.47; Zn 68: 0.86 0.84 -2.16; O 122: 2.39 -0.07 0.66; Zn 65: 1.64 0.97 2.11; O 83: -1.71 2.28 0.83; O 129: -1.37 -2.60 0.71; Ga 46: 2.26 -1.90 0.80; Zn 67: -0.13 3.14 0.03; O 144: 1.52 -2.76 -0.64; O 156: 1.07 2.70 -1.43; Ga 39: -1.26 1.62 2.51; In 31: -0.82 -1.76 2.67; Ga 45: -0.20 -3.40 -0.44; O 102: 1.14 -2.45 2.19; O 111: 1.21 2.89 1.53; O 152: 0.91 -0.77 -3.40; O 76: -3.49 -0.95 -0.67; Ga 36: -3.12 -2.04 0.76; O 150: -2.93 -1.18 2.39; O 107: 2.93 0.92 -2.53; In 15: 3.91 0.35 -0.72", "about_this_form": ["A wider search in r²SCAN has since found a lower form at this site and charge."], "nuclei": [{"nucleus": "²H of atom 168", "is": "a hydroxyl's H", "neighbours_(and_how_many_O_each_metal_has)": "nearest O at 0.972 and 2.18 Å; its O has Zn at 1.88 Å (4 O), Zn at 1.97 Å (5 O)", "C_Q_MHz": {"r²SCAN": 0.28, "LAK": 0.28, "HSE06": 0.281}, "η": {"r²SCAN": 0.05, "LAK": 0.05, "HSE06": 0.05}}, {"nucleus": "¹⁷O of atom 139", "is": "a hydroxyl's O", "neighbours_(and_how_many_O_each_metal_has)": "Zn at 1.88 Å (4 O), Zn at 1.97 Å (5 O); H at 0.972 Å", "from_the_defect_Å": 0.97, "in_the_perfect_film": "Zn at 1.89 Å (4 O), Zn at 1.97 Å (4 O), In at 2.35 Å (6 O), In at 2.40 Å (6 O)", "moved_from_there_Å": 1.68, "in_the_perfect_film_in_r²SCAN": {"C_Q_MHz": -2.36, "η": 0.08}, "C_Q_MHz": {"r²SCAN": 6.59, "LAK": -6.5, "HSE06": 6.69}, "η": {"r²SCAN": 0.9, "LAK": 0.99, "HSE06": 0.89}}, {"nucleus": "⁶⁷Zn of atom 68", "is": "the most changed metal within 4 Å", "neighbours": "O at 1.97, 2.00, 2.04, 2.11 and 2.13 Å; nearest metal In at 3.10 Å", "from_the_defect_Å": 2.47, "in_the_perfect_film": "O at 1.89, 1.94, 1.97 and 2.16 Å; nearest metal In at 3.06 Å", "moved_from_there_Å": 0.38, "in_the_perfect_film_in_r²SCAN": {"C_Q_MHz": -29.1, "η": 0.94}, "C_Q_MHz": {"r²SCAN": 22.7, "LAK": 23.2, "HSE06": 22.9}, "η": {"r²SCAN": 0.49, "LAK": 0.5, "HSE06": 0.49}}], "other_atoms_within_4_Å": {"columns": "the atom (and its neighbours), its distance from the defect in Å, C_Q in MHz in the perfect film in r²SCAN, the same here in r²SCAN, LAK and HSE06, and η here in r²SCAN", "rows": ["O 117 (InGaZn) 2.18 5.03 4.33 4.00 4.54 0.39", "Zn 64 (4 O) 2.31 -24.8 43.3 43.9 43.4 0.70", "O 122 (InGaZn) 2.48 5.05 4.89 4.54 5.10 0.18", "Zn 65 (4 O) 2.84 14.6 12.8 12.9 13.1 0.79", "O 83 (InGaZn2) 2.97 2.67 3.06 2.92 3.12 0.92", "O 129 (InGa2) 3.02 4.95 5.33 4.92 5.56 0.75", "Ga 46 (4 O) 3.06 18.8 17.5 17.4 18.1 0.61", "Zn 67 (4 O) 3.14 -14.4 -20.0 -20.4 -20.8 0.83", "O 144 (InGa2) 3.21 5.41 5.74 5.36 5.96 0.28", "O 156 (In2Zn2) 3.24 1.42 -1.76 -1.71 -1.81 0.91", "Ga 39 (4 O) 3.24 22.5 22.3 22.3 23.1 0.33", "In 31 (6 O) 3.30 -66 62 62 66 0.94", "Ga 45 (4 O) 3.43 11.4 13.2 13.2 13.8 0.51", "O 102 (In2Ga) 3.48 3.31 3.38 3.08 3.63 0.30", "O 111 (In2Zn2) 3.49 -1.52 -1.86 -1.83 -1.89 0.57", "O 152 (In3Zn) 3.60 -2.30 -3.30 -3.11 -3.44 0.20", "O 76 (In2GaZn) 3.68 -3.08 -2.80 -2.62 -2.94 0.68", "Ga 36 (4 O) 3.81 -12.6 10.8 10.8 11.1 0.84", "O 150 (In2Ga) 3.96 4.81 4.75 4.43 5.02 0.17", "O 107 (In3Zn, was In4) 3.98 1.61 1.85 1.68 2.03 0.07", "In 15 (5 O) 3.99 -158 -158 -156 -167 0.62"]}, "run_times": ["r²SCAN ground state, with core levels and field gradients, in VASP, 2 runs (168 to 169 atoms): 591 to 721 s each on 16 vCPUs (AMD EPYC).", "LAK ground state, with core levels and field gradients, in VASP (169 atoms): 826 s on 16 vCPUs (AMD EPYC).", "HSE06 ground state, with core levels and field gradients, in VASP (169 atoms): 2,922 s on 16 vCPUs (AMD EPYC)."]}